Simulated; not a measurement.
{"formula": "MgZnSe2", "space_group": "P3m1", "property": "effective masses", "method": {"name": "r²SCAN without spin–orbit coupling or phonons, as the bare bands' conductivity masses, averaged over each edge's carriers at 300 K", "program": "The DFT code and BoltzTraP2 26.3.1", "known_error": "In our tests against HSE06 with spin–orbit coupling, r²SCAN's mean masses were 8% off for the electrons of 12 semiconductors and 13% off for the holes of nine, which were mostly too light."}, "notes": ["A carrier's mass is the harmonic mean over directions.", "The distance to the next band is the least at one k-point, among the states within 0.1 eV of the edge.", "Spin–orbit coupling splits a degenerate valence top, and can make the holes' density-of-states mass lighter.", "The remaining notes are on the crystal's structure and ground state.", "The gap in r²SCAN is typically 20 to 30% too narrow, by our tests."], "caution": "The crystal's structure or ground state is in some doubt; see the notes after the results.", "values": {"electron_mass_mₑ": 0.15, "electron_masses_by_direction_mₑ": {"in the ab plane": 0.14, "along c": 0.16}, "electron_density_of_states_mass_mₑ": 0.14, "effective_density_of_conduction_states_at_300_K_per_cm3": 1.4e+18, "conduction_bottom_at": "Γ", "distance_to_the_next_conduction_band_eV": 2.65, "hole_mass_mₑ": 1.6, "hole_masses_by_direction_mₑ": {"in the ab plane": 1.6, "along c": 1.7}, "hole_density_of_states_mass_mₑ": 3.2, "effective_density_of_valence_states_at_300_K_per_cm3": 1.4e+20, "valence_top_at": "Γ", "distance_to_the_next_valence_band_eV": 0.0}, "structure": {"cell": {"a": 3.982, "c": 6.545}, "sites": [["Mg", "1a", 0, 0, 0], ["Zn", "1b", "1/3", "2/3", 0.4677], ["Se", "1b", "1/3", "2/3", 0.8312], ["Se", "1c", "2/3", "1/3", 0.311]], "relaxed_in": "r²SCAN", "starting_structure": "a calculated one from the Alexandria database"}, "ground_state": {"method": "r²SCAN", "program": "dft", "energy_above_hull_meV_per_atom": 95, "magnetic_order": "none"}, "notes_on_the_results": {"notes": ["Two bands meet at the valence top.", "The remaining notes are on the crystal's structure and ground state.", "Another structure of this formula, one from Alexandria in space group Pna2_1, lies 82 meV per atom below the crystal."]}, "run_times": {"this_property": ["r²SCAN single point with band energies, 5 runs (4 atoms, 144 k-points): from 9 s (bands at 147 k-points) to 16 s (bands at 320 k-points) on 4 vCPUs (AMD EPYC), summing to 60 s.", "BoltzTraP2, band interpolation and Boltzmann transport (4 atoms, 4 bands, 363 irreducible k-points): 8 s on 4 vCPUs (AMD EPYC).", "Together these used 4.5 vCPU-minutes."]}}